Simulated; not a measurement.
{"formula": "Pu2O(PO4)2", "space_group": "Cmce", "property": "magnetic ground state among collinear orders", "method": {"name": "r²SCAN", "program": "dft", "known_error": "On compounds of Ce, Yb and the actinides in our tests, it told rightly whether a magnet has a net moment or is an antiferromagnet in 29 of 41, and gave moments to 30 of 43 that have no magnetic order. Its competing phases and elements may have used any of our builds. Put on one zero, their energies agreed within 0.13 meV per atom in nine of ten, but about one magnetic run in fifty ended in another state."}, "notes": ["The moments are spins alone, and a site's is that within a sphere whose radius is about 0.4 of its atom's shortest bond.", "A label such as O1 counts that element's sites, in the structure's order.", "The values with spin–orbit coupling rest on a further run, with no atom moved and the spins started along c. All the others leave it out. A small change in an actinide's spin doesn't show that the coupling matters little.", "A partly filled 5f shell has several states in r²SCAN, and a calculation can end in one that is up to 0.1 eV per atom above the lowest, with another gap and another ranking of the magnetic orders.", "The moments on plutonium are the spins alone, without the orbital moment, which opposes the spin and is usually as large or larger. The real moments on plutonium, and their order, may be quite different, or they may vanish.", "r²SCAN puts the filled 5f levels of plutonium too high and the empty ones too low, so the real gap may be much wider than r²SCAN's, as it was by 1.5 to 2 eV in our tests of three dioxides."], "caution": "Some of these results are doubtful; see the notes after them.", "structure": {"cell": {"a": 7.053, "b": 9.052, "c": 12.532}, "sites": [["Pu", "8f", 0, 0.207, 0.0691], ["P", "8f", 0, 0.1071, 0.3585], ["O", "4a", 0, 0, 0], ["O", "8f", 0, 0.0593, 0.6239], ["O", "8f", 0, 0.1411, 0.2401], ["O", "16g", 0.1695, 0.1815, 0.4169]], "relaxed_in": "r²SCAN", "starting_structure": "a guess, made by putting other elements into another crystal's structure, and relaxing or resizing it with learned potentials"}, "values": {"magnetic_order": "ferromagnetic", "kind_of_order_is_decided_in_this_method": false, "net_moment_μB_per_formula_unit": 8.0, "magnetisation_T": 0.47, "site_moments_μB": {"Pu": 3.42, "O1": -0.1}, "with_spin_orbit": {"sizes_of_spin_moments_μB": {"Pu": 3.26}, "net_spin_moment_μB_per_formula_unit": 7.69}, "without_it_on_the_same_k_points": {"sizes_of_spin_moments_μB": {"Pu": 3.42}, "net_spin_moment_μB_per_formula_unit": 8.0}, "list_of_orders_from_another_structure_or_filling": [{"order": "spins opposed in half of the Pu–Pu pairs at 4.01 Å, all at 4.12 Å and half at 5.75 Å", "energy_meV_per_magnetic_atom": -207}, {"order": "spins opposed in all of the Pu–Pu pairs at 4.01 Å, all at 4.12 Å and none at 5.75 Å", "energy_meV_per_magnetic_atom": -179}, {"order": "spins opposed in half of the Pu–Pu pairs at 4.01 Å, half at 4.12 Å and half at 5.75 Å", "energy_meV_per_magnetic_atom": -173}, {"order": "spins opposed in all of the Pu–Pu pairs at 4.01 Å, all at 4.12 Å and all at 5.75 Å", "energy_meV_per_magnetic_atom": -123}, {"order": "parallel spins", "energy_meV_per_magnetic_atom": 0}]}, "ground_state": {"method": "r²SCAN", "program": "dft", "energy_above_hull_meV_per_atom": 0}, "notes_on_the_results": {"notes": ["By their coarse meshes of k-points, the list's energies can be several meV off.", "The magnetic order is undecided, since an order that lay near or below parallel spins in rougher runs has no final run on this structure. The values are for the lowest that has one. The pairs that O bridges at over 140° are Pu–O–Pu at 4.13 Å (180°).", "This is the lowest state found from 11 collinear starts. The list's distances and energies, per Pu, are from rougher runs with fewer k-points, on the structure to which parallel spins first relaxed. With the two compared states relaxed and with the full k-points, the best other state lies 6.3 meV per Pu higher. The list leaves out further states, from −122 up.", "Parallel spins gain 229 meV per Pu by a distortion that changes the crystal's symmetry, to which an opposed order led. Much of that gain may come from another filling of the f orbitals, and not from the atoms' moves.", "A distortion to a lower symmetry strains the crystal by up to 0.3% and shifts atoms by up to 0.09 Å, which is averaged out in the structure that is given. Before that averaging, half of Pu has 7 O at 2.07 to 2.46 Å and half has 7 O at 2.06 to 2.50 Å.", "Another order, which lay 2.1 meV per Pu below parallel spins in the rougher runs, has no final run on this state's structure. So their lead may be smaller.", "The list is from before parallel spins gained 229 meV per Pu, so its differences hold much of that gain, and aren't couplings of the spins."]}}